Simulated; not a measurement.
{"formula": "RbCaPuCl6", "space_group": "P-31c", "property": "magnetic ground state among collinear orders", "method": {"name": "r²SCAN+U (U = 1 eV on Pu)", "program": "dft", "known_error": "Our tests don't give its error for the magnetic order of a compound of Np or Pu, and it can choose the wrong order, or give one to a crystal that really has none."}, "notes": ["The moments are spins alone, and a site's is that within a sphere whose radius is about 0.4 of its atom's shortest bond.", "The values with spin–orbit coupling rest on a further run, with no atom moved and the spins started along c. All the others leave it out. A small change in an actinide's spin doesn't show that the coupling matters little.", "The moments on plutonium are the spins alone, without the orbital moment, which opposes the spin and is usually as large or larger. The real moments on plutonium, and their order, may be quite different, or they may vanish. With five 5f electrons plutonium's real moment is about 1 μB at most, and with six it is zero, so a larger spin here doesn't mean a larger real moment.", "This is the lowest state found from nine collinear starts.", "With spin–orbit coupling a gap in r²SCAN+U is usually too narrow, so it needn't be nearer the real one than the gap without."], "caution": "Some of these results are doubtful; see the notes after them.", "structure": {"cell": {"a": 7.209, "c": 13.918}, "sites": [["Rb", "2b", 0, 0, 0], ["Ca", "2c", "1/3", "2/3", 0.25], ["Pu", "2d", "2/3", "1/3", 0.25], ["Cl", "12i", 0, 0.371, 0.6408]], "relaxed_in": "r²SCAN+U (U = 1 eV on Pu)", "starting_structure": "a calculated one from the Alexandria database"}, "values": {"magnetic_order": "ferromagnetic", "kind_of_order_is_decided_in_this_method": false, "net_moment_μB_per_formula_unit": 5.0, "magnetisation_T": 0.19, "site_moments_μB": {"Pu": 4.72}, "with_spin_orbit": {"sizes_of_spin_moments_μB": {"Pu": 4.56}, "net_spin_moment_μB_per_formula_unit": 4.86}, "without_it_on_the_same_k_points": {"sizes_of_spin_moments_μB": {"Pu": 4.72}, "net_spin_moment_μB_per_formula_unit": 5.0}}, "ground_state": {"method": "r²SCAN+U", "program": "dft", "energy_above_hull_meV_per_atom": 19}, "notes_on_the_results": {"notes": ["The magnetic order is undecided, since the lowest states are too close to rank with confidence. One of them has opposed spins and no net moment, and the values are for another. The spins lie 7.2 Å or more apart and hardly couple, so they would be paramagnetic at all but the lowest temperatures.", "An order of the f orbitals strains the crystal by up to 0.3% and shifts atoms by up to 0.03 Å, which is averaged out in the structure that is given.", "The electrons with a U may settle in several states, and this is the lowest that a search found in this cell. The orbitals with a U have less symmetry than the starting structure, and the atoms were free to follow. A run that starts from free atoms' orbitals, with high parallel spins, ends instead in a metal. That lies 57 meV per atom above the lowest state that a search of the orbitals finds, with both on a starting guess that a learned potential had relaxed and DFT hadn't."]}}